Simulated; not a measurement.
{"formula": "AgAl2", "space_group": "P3m1", "property": "orbital make-up of the electronic states", "method": {"name": "r²SCAN, with Löwdin's projections of the states", "program": "our DFT code", "known_error": "In our tests on 61 crystals, our DFT code and VASP agreed within 0.05 eV on a centre and 1 point on a share nine times in ten, but another choice of orbitals often changes a share by 10 to 60% of itself, and typically moves a centre by 0.1 eV, or by 0.3 for an early metal's d and 0.7 for a metal's p."}, "notes": ["Our DFT code projects the states on free atoms' orbitals, made orthogonal by Löwdin's method, and our own script averages over energy, so counts and shares are approximate.", "A shell's centre is the mean energy of the middle 80% of its filled states, over all its element's atoms, and its marks are the means around their 10% and 90% points. Its count includes its share of the bonds, so a formally empty shell has one too.", "Energies are from the Fermi level, and states are counted down to −12 eV, or −17 for Al 3p. A shell may have gaps between its marks, so its centre is a mean and needn't be a level. Weight in a distant band can pull a mark far out, and the centre too.", "Densities of states are of both spins, and are converged to about 5%, except beside narrow peaks and in dips. Those at the Fermi level are averaged over about 0.1 eV, so beside a steep edge they take in its tail."], "caution": "Some of these results are doubtful; see the notes after them.", "values": {"filled_shells": {"Ag 4d": {"electrons_per_atom": 9.7, "centre_eV": -5.75, "lower_mark_eV": -6.9, "upper_mark_eV": -4.3}, "Al 3p": {"electrons_per_atom": 2.2, "centre_eV": -4.35, "lower_mark_eV": -8.5, "upper_mark_eV": -0.8}}, "states_at_the_fermi_level_per_eV_per_atom": 0.29, "mean_states_per_eV_per_atom_in_ranges_from_the_fermi_level": {"−1.5 to 0 eV": 0.34, "−0.3 to 0 eV": 0.29, "0 to 0.3 eV": 0.3, "0 to 1.5 eV": 0.32}, "shares_at_the_fermi_level_percent": {"Al 3p": 53, "Ag 4d": 7, "the rest": 40}, "states_at_the_fermi_level_per_eV_per_atom_of_its_element": {"Ag 4d": 0.058, "Al 3p": 0.23}}, "structure": {"cell": {"a": 5.753, "c": 6.85}, "sites": [["Ag", "1a", 0, 0, 0], ["Ag", "3d", 0.1671, 0.8329, 0.3512], ["Al", "1b", "1/3", "2/3", 0.6817], ["Al", "1c", "2/3", "1/3", 0.3446], ["Al", "3d", 0.4992, 0.5008, 0.0151], ["Al", "3d", 0.8311, 0.1689, 0.6805]], "relaxed_in": "r²SCAN", "starting_structure": "a calculated one from the Alexandria database"}, "ground_state": {"method": "r²SCAN", "program": "our DFT code", "energy_above_hull_meV_per_atom": 35, "magnetic_order": "none"}, "notes_on_the_results": {"notes": ["Within 1.5 eV of the Fermi level the density of states, per eV and atom and averaged over about 0.1 eV, is highest (0.38) at −1.00 eV. Within 1.5 eV of the Fermi level it is lowest (0.26) at −0.05 eV.", "The rest of the states lies in shells that aren't named, such as most elements' outer s, or in no orbital, as between the atoms. At the Fermi level it is so large that the named shells are a poor description. Most metals' empty p shells aren't projected on, so their neighbours' counts and shares take in part of that weight.", "The remaining notes are on the crystal's structure and ground state.", "Another structure of this formula, one from Alexandria in space group P-3m1, lies 32 meV per atom below the crystal."]}, "run_times": {"this_property": ["Our DFT code, r²SCAN single point with density of states (12 atoms, 245 k-points, 1,690-point k-mesh for the density of states): 57 s on 16 vCPUs (Intel Xeon)."]}}